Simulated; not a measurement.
{"formula": "ZnFeSnF6", "space_group": "C2", "property": "piezoelectric response", "method": {"name": "r²SCAN+U (U = 2.5 eV on Fe), from the Berry phases and stresses of strained cells, the Born charges and the vibrations at Γ, at 0 K, with those charges from Berry phases, and with the electronic permittivity in HSE06, in its magnetic order", "program": "dft", "known_error": "In our tests of r²SCAN on three crystals like wurtzite, d₃₃ was 2 to 20% from the measured one, and a soft crystal's coefficients, or those whose electrons' and atoms' parts largely cancel, can be much further off; none of those tests was on a magnet."}, "notes": ["Perturbation theory here doesn't take r²SCAN with spin, so the electronic permittivity, on which k² and g rest in part, is HSE06's. In our tests HSE06's electronic permittivity was 5% below the measured one in MnO, and 7 to 25% below PBEsol+U's in four oxides.", "The coefficients are the independent ones of one domain, in Voigt's notation, with x along a and y in the plane of a and b. e is for a held strain, and d for a free crystal. Both change sign in the inverted crystal.", "The values leave out spin–orbit coupling.", "The remaining notes are on the crystal's structure and ground state.", "In our tests on five chlorides and bromides, the gap in r²SCAN with a U was up to 1.5 eV too narrow. We have tested no fluoride, whose gap may be several eV too narrow.", "r²SCAN+U can choose the wrong magnetic order, or give one to a crystal that really has none."], "caution": "The crystal's structure or ground state is in some doubt; see the notes after the results.", "values": {"largest_longitudinal_e_C_per_m2": 1.38, "largest_longitudinal_d_pC_per_N": 19.4, "largest_shear_d_pC_per_N": 40.1, "size_of_hydrostatic_d_pC_per_N": 14.3, "largest_longitudinal_g_mV_m_per_N": 127, "largest_thickness_coupling_k2_percent": 15.8, "largest_shear_thickness_coupling_k2_percent": 12.4, "largest_clamped_film_e31f_C_per_m2": 0.46, "largest_harvesting_figure_GPa": 1.2, "e_C_per_m2": {"e14": -0.15, "e16": 0.23, "e21": 0.73, "e22": 1.38, "e23": 0.6, "e25": 0.19, "e34": 0.61, "e36": -0.07}, "d_pC_per_N": {"d14": -12.2, "d16": 16.6, "d21": 0.0, "d22": 17.6, "d23": -3.4, "d25": 3.8, "d34": 31.2, "d36": -16.6}, "elastic_constants_GPa": {"C11": 95.7, "C12": 53.4, "C13": 49.3, "C22": 86.0, "C23": 46.5, "C33": 63.3, "C44": 24.2, "C55": 28.8, "C66": 20.5, "C15": -11.5, "C25": 4.1, "C35": -1.8, "C46": 8.7}}, "structure": {"cell": {"a": 5.347, "b": 9.553, "c": 5.071, "beta": 90.33}, "sites": [["Zn", "2a", 0, 0, 0], ["Fe", "2a", 0, 0.6714, 0], ["Sn", "2b", 0, 0.3464, 0.5], ["F", "4c", 0.1396, 0.8428, 0.7823], ["F", "4c", 0.1766, 0.5092, 0.7669], ["F", "4c", 0.1854, 0.1474, 0.7973]], "relaxed_in": "r²SCAN+U (U = 2.5 eV on Fe)", "starting_structure": "a calculated one from the Alexandria database"}, "ground_state": {"method": "r²SCAN+U", "program": "dft", "energy_above_hull_meV_per_atom": 60, "magnetic_order": "ferromagnetic", "kind_of_order_is_decided_in_this_method": false}, "notes_on_the_results": {"notes": ["The longitudinal e is largest in size along b, at +1.38 C/m². Of that, −0.07 comes from the electrons with the atoms held, and +1.45 from the atoms' shifts, to which the vibration at 102 cm⁻¹ (48% Sn and 43% F, by kinetic energy) gives +0.75.", "A plate's most nearly longitudinal thickness vibration has a coupling k² of up to 15.8%, with the plate's normal along b. Along it, the static permittivity with the cell held is 13.3, and the stiffness against stretching is 86 GPa. A shear thickness vibration's k² is up to 12.4%, with the normal along (x, y, z) = (−0.41, 0.00, 0.91). Its motion is along (x, y, z) = (0.00, 1.00, 0.00), with an e of 0.63 C/m² in size and a stiffness at zero field of 17.0 GPa. The static permittivity along that normal is 18.5.", "In a film that its substrate holds in the plane, the transverse coefficient e₃₁,f, which is the charge on its faces for a stretch in the plane, is up to 0.46 C/m² in size, with the film's normal along (x, y, z) = (−0.52, −0.52, 0.68). With that normal, e₃₁,f is +0.46 C/m² for a stretch along (x, y, z) = (−0.10, 0.83, 0.55), against +0.17 for one across that. Of the +0.46, +0.01 comes from the electrons with the atoms held, and +0.45 from the atoms' shifts, to which the vibration at 87 cm⁻¹ (48% Sn and 41% F, by kinetic energy) gives +0.27. The harvesting figure e₃₁,f²/ε is up to 1.2 GPa, with the normal along (x, y, z) = (−0.18, 0.66, 0.73), where e₃₁,f is 0.44 C/m² in size and the film's relative permittivity is 17.6.", "In size, the largest longitudinal d is 19.4 pC/N, along (x, y, z) = (−0.32, 0.81, 0.49). The largest voltage coefficient g of a plate with electrodes on its faces, which is d over the free crystal's permittivity, both along its normal, is 127 mV m/N, along (x, y, z) = (−0.14, 0.94, 0.32). The largest shear coefficient of any cut is 40.1 pC/N in size, with the field along (x, y, z) = (−0.53, 0.00, 0.85), and the shear in a plane that contains the field. The hydrostatic coefficient, which is the polarisation that an equal pressure on all sides gives, is 14.3 pC/N in size. For a field along the polar axis, in whichever sense gives the larger result, the least of the three principal strain coefficients is −4.2 pC/N.", "For comparison, the crystal was relaxed again and calculated wholly in PBEsol, with a U of 3.5 eV on Fe. Its volume there is 0.7% smaller. Its gap on the k-mesh is then 2.72 eV. That gives a largest longitudinal e of 1.00 C/m² and d of 10.4 pC/N. That relaxation, and any run in PBEsol with phonons or Berry phases, count in this record's times, but not in its values.", "The remaining notes are on the crystal's structure and ground state.", "The magnetic order is undecided, since the lowest states are too close to rank with confidence.", "The gap depends on the order: in r²SCAN+U and on the same k-points, another state, with opposed spins and no net moment, has a gap that is 0.09 eV wider."]}, "run_times": {"this_property": ["r²SCAN+U finite-difference Γ-point phonons with their ground state (9 atoms, 120 k-points, spin-polarised): 4.6 min on 16 vCPUs (AMD EPYC).", "r²SCAN+U single point with Berry-phase polarisation, 10 runs (9 atoms, spin-polarised): from 41 s to 1.8 min (both of those: 5×5×5 k-mesh) on 4 vCPUs (Intel Xeon), summing to 10 min.", "r²SCAN+U single point with Berry-phase polarisation, 27 runs (9 atoms, 6×6×6 k-mesh, spin-polarised): 17 to 40 s each on 16 vCPUs, summing to 12 min.", "HSE06 single point (9 atoms, 32 k-points, spin-polarised): 2.3 min on 16 vCPUs (AMD EPYC).", "HSE06 DFPT permittivity and Born charges with their ground state (9 atoms, 32 k-points, further k-points of its own for the field's response, spin-polarised): 3.4 min on 16 vCPUs (Intel Xeon).", "PBEsol+U single point, 4 runs (9 atoms, spin-polarised): from 7 s (45 k-points, light settings) to 22 s (72 k-points) on 4 vCPUs (AMD EPYC), summing to 47 s.", "PBEsol+U search for the lowest filling of the orbitals, 2 runs (9 atoms, 3×3×3 k-mesh, spin-polarised, light settings): 7 to 17 s each on 4 vCPUs (AMD EPYC).", "PBEsol+U relaxation (9 atoms, 72 k-points, spin-polarised, 8 steps): 32 s on 4 vCPUs (AMD EPYC).", "PBEsol+U relaxation (9 atoms, 300 k-points, spin-polarised, 2 steps): 16 s on 16 vCPUs (AMD EPYC).", "PBEsol+U single point with band energies (9 atoms, 300 k-points, bands at 152 k-points, spin-polarised): 17 s on 16 vCPUs (AMD EPYC).", "PBEsol+U single point with band energies (9 atoms, 300 k-points, bands at 21 k-points, spin-polarised): 29 s on 4 vCPUs (AMD EPYC).", "PBEsol+U DFPT Γ-point phonons, permittivity and Born charges with their ground state (9 atoms, 120 k-points, spin-polarised): 6.1 min on 16 vCPUs (Intel Xeon).", "PBEsol+U single point with Berry-phase polarisation, 9 runs (9 atoms, 5×5×5 k-mesh, spin-polarised): 22 to 45 s each on 4 vCPUs (Intel Xeon), summing to 5.1 min.", "Together these used 8.9 vCPU-hours."]}}